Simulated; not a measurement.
{"series": "A film of a tetragonal (P4mm) perovskite-type crystal (001), 17 cation planes thick, ending in AO, at the polar bulk's lattice, between RuO₂-ended SrRuO₃(001) electrodes", "what_changes": "the film", "about": "These values are gathered from the members' own records, and the series may have further members that aren't given here. A pair of members is compared in the methods that have both. The methods disagree on it if two put it in opposite orders, each by more than any stated margin, and it's otherwise too close to tell if one is within that margin. Signs are counted likewise. A percentage is null where the mean size is within the margin. Agreement between methods doesn't show that they're right.", "quantities": [{"quantity": "the electron barrier at the top electrode, with the polarisation pointing towards it, with HSE06's band edges, in eV", "methods_and_checks": ["Each is a shorted, periodic stack at 0 K, relaxed in r²SCAN+rVV10 in VASP from one domain, with interfaces that the learned potential PET-MAD proposed. The other methods are single points on that structure. The electrodes are strained onto the film, by amounts and in cells that can differ between members. An alloy is one ordered arrangement. A stack with an electrode of pure Fe, Co or Ni has collinear spin, and any other has no spin, even if it's magnetic. A barrier is the distance from the Fermi level to the film's band edge, extrapolated to its outermost cations along the straight line of the electrostatic potential at its middle's atoms, whose slope is the field. In a polar (001) fluorite that line is fitted with a tail from each face, which falls to 31% a plane, so its field is the one that the middle would have without the faces' distortions. The values with HSE06's edges are r²SCAN+rVV10's, moved by HSE06's shift of the edge in the film's bulk, so for one bulk their changes are r²SCAN+rVV10's own. These ideal interfaces miss our marks against measured ones, which are rough, oxidised and full of defects. Our 52 barriers with HSE06's edges are a mean of 0.6 eV (28%) off, counting three that we couldn't calculate as wholly wrong, and their changes between electrodes 0.47 eV (94%), with 71% of signs right. In GaN the Fermi level always came out too near the valence band, by up to 1.2 eV. In our own tests, HSE06 in the whole stack differed from its edges alone by a mean of 0.15 eV, and by up to 0.7 (25%). An electrode twice as thick moved two stacks' barriers by up to 0.07 eV (3%), and Quantum ESPRESSO matched VASP's PBEsol barriers to a mean of 0.01 eV (under 1%). Faces of nearly the same energy can have very different barriers, and the search can miss a lower one. Between HfO₂, Hf₀.₅Zr₀.₅O₂ and ZrO₂ on one electrode, beyond the usual shift between those films, 30% of the barriers differed by over 0.25 eV (14% of their mean), and the worst by 2.5 eV, which can reverse the change on switching. So such a difference may come from the face that was found, and not from the film or electrode."], "members": [{"member": "BaTiO₃", "note": "Its cell has 16 Å², with an electrode strained by up to 1%. It has doubts on spin and a band edge that may pin a lower method.", "HSE06's edges on r²SCAN+rVV10's line-up": 0.71}, {"member": "KNbO₃", "note": "Its cell has 16 Å², with an electrode strained by up to 1%. It has doubts on spin and a band edge that may pin a lower method.", "HSE06's edges on r²SCAN+rVV10's line-up": 0.56}, {"member": "PbTiO₃", "note": "Its cell has 15 Å², with an electrode strained by up to 1%. It has doubts on the k-mesh, spin and carriers that may spill into the film in r²SCAN+rVV10.", "HSE06's edges on r²SCAN+rVV10's line-up": 0.57}, {"member": "PbZr₀.₅Ti₀.₅O₃", "note": "Its cell has 32 Å², with an electrode strained by up to 2%. Symmetry holds its faces, which may be at a saddle point. It has doubts on spin.", "HSE06's edges on r²SCAN+rVV10's line-up": 1.08}]}, {"quantity": "the electron barrier at the top electrode, with the polarisation pointing towards it, in eV", "methods_and_checks": ["Each is a shorted, periodic stack at 0 K, relaxed in r²SCAN+rVV10 in VASP from one domain, with interfaces that the learned potential PET-MAD proposed. The other methods are single points on that structure. The electrodes are strained onto the film, by amounts and in cells that can differ between members. An alloy is one ordered arrangement. A stack with an electrode of pure Fe, Co or Ni has collinear spin, and any other has no spin, even if it's magnetic. A barrier is the distance from the Fermi level to the film's band edge, extrapolated to its outermost cations along the straight line of the electrostatic potential at its middle's atoms, whose slope is the field. In a polar (001) fluorite that line is fitted with a tail from each face, which falls to 31% a plane, so its field is the one that the middle would have without the faces' distortions. These ideal interfaces miss our marks against measured ones, which are rough, oxidised and full of defects. Our 52 barriers with HSE06's edges are a mean of 0.6 eV (28%) off, counting three that we couldn't calculate as wholly wrong, and their changes between electrodes 0.47 eV (94%), with 71% of signs right. In GaN the Fermi level always came out too near the valence band, by up to 1.2 eV. In our own tests, HSE06 in the whole stack differed from its edges alone by a mean of 0.15 eV, and by up to 0.7 (25%). An electrode twice as thick moved two stacks' barriers by up to 0.07 eV (3%), and Quantum ESPRESSO matched VASP's PBEsol barriers to a mean of 0.01 eV (under 1%). Faces of nearly the same energy can have very different barriers, and the search can miss a lower one. Between HfO₂, Hf₀.₅Zr₀.₅O₂ and ZrO₂ on one electrode, beyond the usual shift between those films, 30% of the barriers differed by over 0.25 eV (14% of their mean), and the worst by 2.5 eV, which can reverse the change on switching. So such a difference may come from the face that was found, and not from the film or electrode."], "members": [{"member": "BaTiO₃", "note": "Its cell has 16 Å², with an electrode strained by up to 1%. It has doubts on spin and a band edge that may pin a lower method.", "r²SCAN+rVV10": 0.31, "PBEsol": 0.1, "LDA": 0.05, "RPBE": 0.15, "TASK": 0.44}, {"member": "KNbO₃", "note": "Its cell has 16 Å², with an electrode strained by up to 1%. It has doubts on spin and a band edge that may pin a lower method.", "r²SCAN+rVV10": 0.34, "PBEsol": 0.06, "LDA": 0.05, "RPBE": 0.13, "TASK": 0.51}, {"member": "PbTiO₃", "note": "Its cell has 15 Å², with an electrode strained by up to 1%. It has doubts on the k-mesh, spin and carriers that may spill into the film in r²SCAN+rVV10.", "r²SCAN+rVV10": 0.04, "PBEsol": -0.14, "LDA": -0.17, "RPBE": -0.1, "TASK": 0.14}, {"member": "PbZr₀.₅Ti₀.₅O₃", "note": "Its cell has 32 Å², with an electrode strained by up to 2%. Symmetry holds its faces, which may be at a saddle point. It has doubts on spin.", "r²SCAN+rVV10": 0.77, "PBEsol": 0.49, "LDA": 0.44, "RPBE": 0.55, "TASK": 0.95}], "agreement": {"margin": 0.05, "all methods": {"on_each_member's_sign": {"agree": 1, "disagree": 1, "too_close_to_tell": 2}, "on_each_pair's_order": {"agree": 5, "disagree": 0, "too_close_to_tell": 1}}, "PBEsol against r²SCAN+rVV10": {"on_each_member's_sign": {"agree": 3, "disagree": 0, "too_close_to_tell": 1}, "on_each_pair's_order": {"agree": 5, "disagree": 0, "too_close_to_tell": 1}, "mean_difference": -0.238, "mean_absolute_difference_as_percent_of_the_mean_size": 65.1, "mean_absolute_difference_in_changes_between_members_as_percent_of_their_mean_size": 16.7}, "LDA against r²SCAN+rVV10": {"on_each_member's_sign": {"agree": 1, "disagree": 0, "too_close_to_tell": 3}, "on_each_pair's_order": {"agree": 5, "disagree": 0, "too_close_to_tell": 1}, "mean_difference": -0.273, "mean_absolute_difference_as_percent_of_the_mean_size": 74.7, "mean_absolute_difference_in_changes_between_members_as_percent_of_their_mean_size": 17.6}, "RPBE against r²SCAN+rVV10": {"on_each_member's_sign": {"agree": 3, "disagree": 0, "too_close_to_tell": 1}, "on_each_pair's_order": {"agree": 5, "disagree": 0, "too_close_to_tell": 1}, "mean_difference": -0.182, "mean_absolute_difference_as_percent_of_the_mean_size": 50.0, "mean_absolute_difference_in_changes_between_members_as_percent_of_their_mean_size": 13.1}, "TASK against r²SCAN+rVV10": {"on_each_member's_sign": {"agree": 3, "disagree": 0, "too_close_to_tell": 1}, "on_each_pair's_order": {"agree": 5, "disagree": 0, "too_close_to_tell": 1}, "mean_difference": 0.145, "mean_absolute_difference_as_percent_of_the_mean_size": 39.7, "mean_absolute_difference_in_changes_between_members_as_percent_of_their_mean_size": 12.6}}}, {"quantity": "the electron barrier at the top electrode, with the polarisation pointing away from it, with HSE06's band edges, in eV", "methods_and_checks": ["Each is a shorted, periodic stack at 0 K, relaxed in r²SCAN+rVV10 in VASP from one domain, with interfaces that the learned potential PET-MAD proposed. The other methods are single points on that structure. The electrodes are strained onto the film, by amounts and in cells that can differ between members. An alloy is one ordered arrangement. A stack with an electrode of pure Fe, Co or Ni has collinear spin, and any other has no spin, even if it's magnetic. A barrier is the distance from the Fermi level to the film's band edge, extrapolated to its outermost cations along the straight line of the electrostatic potential at its middle's atoms, whose slope is the field. In a polar (001) fluorite that line is fitted with a tail from each face, which falls to 31% a plane, so its field is the one that the middle would have without the faces' distortions. The values with HSE06's edges are r²SCAN+rVV10's, moved by HSE06's shift of the edge in the film's bulk, so for one bulk their changes are r²SCAN+rVV10's own. These ideal interfaces miss our marks against measured ones, which are rough, oxidised and full of defects. Our 52 barriers with HSE06's edges are a mean of 0.6 eV (28%) off, counting three that we couldn't calculate as wholly wrong, and their changes between electrodes 0.47 eV (94%), with 71% of signs right. In GaN the Fermi level always came out too near the valence band, by up to 1.2 eV. In our own tests, HSE06 in the whole stack differed from its edges alone by a mean of 0.15 eV, and by up to 0.7 (25%). An electrode twice as thick moved two stacks' barriers by up to 0.07 eV (3%), and Quantum ESPRESSO matched VASP's PBEsol barriers to a mean of 0.01 eV (under 1%). Faces of nearly the same energy can have very different barriers, and the search can miss a lower one. Between HfO₂, Hf₀.₅Zr₀.₅O₂ and ZrO₂ on one electrode, beyond the usual shift between those films, 30% of the barriers differed by over 0.25 eV (14% of their mean), and the worst by 2.5 eV, which can reverse the change on switching. So such a difference may come from the face that was found, and not from the film or electrode."], "members": [{"member": "BaTiO₃", "note": "Its cell has 16 Å², with an electrode strained by up to 1%. It has doubts on spin and a band edge that may pin a lower method.", "HSE06's edges on r²SCAN+rVV10's line-up": 1.47}, {"member": "KNbO₃", "note": "Its cell has 16 Å², with an electrode strained by up to 1%. It has doubts on spin and a band edge that may pin a lower method.", "HSE06's edges on r²SCAN+rVV10's line-up": 1.43}, {"member": "PbTiO₃", "note": "Its cell has 15 Å², with an electrode strained by up to 1%. It has doubts on the k-mesh, spin and carriers that may spill into the film in r²SCAN+rVV10.", "HSE06's edges on r²SCAN+rVV10's line-up": 1.89}, {"member": "PbZr₀.₅Ti₀.₅O₃", "note": "Its cell has 32 Å², with an electrode strained by up to 2%. Symmetry holds its faces, which may be at a saddle point. It has doubts on spin.", "HSE06's edges on r²SCAN+rVV10's line-up": 2.24}]}, {"quantity": "the electron barrier at the top electrode, with the polarisation pointing away from it, in eV", "methods_and_checks": ["Each is a shorted, periodic stack at 0 K, relaxed in r²SCAN+rVV10 in VASP from one domain, with interfaces that the learned potential PET-MAD proposed. The other methods are single points on that structure. The electrodes are strained onto the film, by amounts and in cells that can differ between members. An alloy is one ordered arrangement. A stack with an electrode of pure Fe, Co or Ni has collinear spin, and any other has no spin, even if it's magnetic. A barrier is the distance from the Fermi level to the film's band edge, extrapolated to its outermost cations along the straight line of the electrostatic potential at its middle's atoms, whose slope is the field. In a polar (001) fluorite that line is fitted with a tail from each face, which falls to 31% a plane, so its field is the one that the middle would have without the faces' distortions. These ideal interfaces miss our marks against measured ones, which are rough, oxidised and full of defects. Our 52 barriers with HSE06's edges are a mean of 0.6 eV (28%) off, counting three that we couldn't calculate as wholly wrong, and their changes between electrodes 0.47 eV (94%), with 71% of signs right. In GaN the Fermi level always came out too near the valence band, by up to 1.2 eV. In our own tests, HSE06 in the whole stack differed from its edges alone by a mean of 0.15 eV, and by up to 0.7 (25%). An electrode twice as thick moved two stacks' barriers by up to 0.07 eV (3%), and Quantum ESPRESSO matched VASP's PBEsol barriers to a mean of 0.01 eV (under 1%). Faces of nearly the same energy can have very different barriers, and the search can miss a lower one. Between HfO₂, Hf₀.₅Zr₀.₅O₂ and ZrO₂ on one electrode, beyond the usual shift between those films, 30% of the barriers differed by over 0.25 eV (14% of their mean), and the worst by 2.5 eV, which can reverse the change on switching. So such a difference may come from the face that was found, and not from the film or electrode."], "members": [{"member": "BaTiO₃", "note": "Its cell has 16 Å², with an electrode strained by up to 1%. It has doubts on spin and a band edge that may pin a lower method.", "r²SCAN+rVV10": 1.07, "PBEsol": 0.78, "LDA": 0.74, "RPBE": 0.86, "TASK": 1.28}, {"member": "KNbO₃", "note": "Its cell has 16 Å², with an electrode strained by up to 1%. It has doubts on spin and a band edge that may pin a lower method.", "r²SCAN+rVV10": 1.2, "PBEsol": 0.89, "LDA": 0.86, "RPBE": 0.96, "TASK": 1.49}, {"member": "PbTiO₃", "note": "Its cell has 15 Å², with an electrode strained by up to 1%. It has doubts on the k-mesh, spin and carriers that may spill into the film in r²SCAN+rVV10.", "r²SCAN+rVV10": 1.37, "PBEsol": 1.04, "LDA": 0.99, "RPBE": 1.12, "TASK": 1.64}, {"member": "PbZr₀.₅Ti₀.₅O₃", "note": "Its cell has 32 Å², with an electrode strained by up to 2%. Symmetry holds its faces, which may be at a saddle point. It has doubts on spin.", "r²SCAN+rVV10": 1.94, "PBEsol": 1.54, "LDA": 1.49, "RPBE": 1.64, "TASK": 2.3}], "agreement": {"margin": 0.05, "all methods": {"on_each_member's_sign": {"agree": 4, "disagree": 0}, "on_each_pair's_order": {"agree": 6, "disagree": 0}}, "PBEsol against r²SCAN+rVV10": {"on_each_member's_sign": {"agree": 4, "disagree": 0}, "on_each_pair's_order": {"agree": 6, "disagree": 0}, "mean_difference": -0.333, "mean_absolute_difference_as_percent_of_the_mean_size": 23.8, "mean_absolute_difference_in_changes_between_members_as_percent_of_their_mean_size": 12.6}, "LDA against r²SCAN+rVV10": {"on_each_member's_sign": {"agree": 4, "disagree": 0}, "on_each_pair's_order": {"agree": 6, "disagree": 0}, "mean_difference": -0.375, "mean_absolute_difference_as_percent_of_the_mean_size": 26.9, "mean_absolute_difference_in_changes_between_members_as_percent_of_their_mean_size": 14.4}, "RPBE against r²SCAN+rVV10": {"on_each_member's_sign": {"agree": 4, "disagree": 0}, "on_each_pair's_order": {"agree": 6, "disagree": 0}, "mean_difference": -0.25, "mean_absolute_difference_as_percent_of_the_mean_size": 17.9, "mean_absolute_difference_in_changes_between_members_as_percent_of_their_mean_size": 10.1}, "TASK against r²SCAN+rVV10": {"on_each_member's_sign": {"agree": 4, "disagree": 0}, "on_each_pair's_order": {"agree": 6, "disagree": 0}, "mean_difference": 0.282, "mean_absolute_difference_as_percent_of_the_mean_size": 20.3, "mean_absolute_difference_in_changes_between_members_as_percent_of_their_mean_size": 16.9}}}, {"quantity": "the upward polarisation in the film's middle, as a share of the bulk's at the same strain, after relaxing from the upward state", "methods_and_checks": ["Each is a shorted, periodic stack at 0 K, relaxed in r²SCAN+rVV10 in VASP from one domain, with interfaces that the learned potential PET-MAD proposed. The other methods are single points on that structure. The electrodes are strained onto the film, by amounts and in cells that can differ between members. An alloy is one ordered arrangement. A stack with an electrode of pure Fe, Co or Ni has collinear spin, and any other has no spin, even if it's magnetic. The barriers' changes on switching also miss our mark. Eight are a mean of 0.7 eV (130%) from measured ones, which is worse than guessing no change. SrRuO₃'s screening length on BaTiO₃ is 2.1 and 3.4 times two measured ones. An electrode twice as thick moved two stacks' changes by 0.05 eV (14 and 10%). Faces of nearly the same energy can have very different barriers, and the search can miss a lower one. Between HfO₂, Hf₀.₅Zr₀.₅O₂ and ZrO₂ on one electrode, beyond the usual shift between those films, 30% of the barriers differed by over 0.25 eV (14% of their mean), and the worst by 2.5 eV, which can reverse the change on switching. So such a difference may come from the face that was found, and not from the film or electrode."], "members": [{"member": "BaTiO₃", "note": "Its cell has 16 Å², with an electrode strained by up to 1%. It has doubts on spin and a band edge that may pin a lower method.", "r²SCAN+rVV10": 0.62}, {"member": "KNbO₃", "note": "Its cell has 16 Å², with an electrode strained by up to 1%. It has doubts on spin and a band edge that may pin a lower method.", "r²SCAN+rVV10": 0.7}, {"member": "PbTiO₃", "note": "Its cell has 15 Å², with an electrode strained by up to 1%. It has doubts on the k-mesh, spin and carriers that may spill into the film in r²SCAN+rVV10.", "r²SCAN+rVV10": 0.76}, {"member": "PbZr₀.₅Ti₀.₅O₃", "note": "Its cell has 32 Å², with an electrode strained by up to 2%. Symmetry holds its faces, which may be at a saddle point. It has doubts on spin.", "r²SCAN+rVV10": 0.9}]}, {"quantity": "the top electrode's electron barrier with the polarisation pointing away from it, less that with it pointing towards it, in eV", "methods_and_checks": ["Each is a shorted, periodic stack at 0 K, relaxed in r²SCAN+rVV10 in VASP from one domain, with interfaces that the learned potential PET-MAD proposed. The other methods are single points on that structure. The electrodes are strained onto the film, by amounts and in cells that can differ between members. An alloy is one ordered arrangement. A stack with an electrode of pure Fe, Co or Ni has collinear spin, and any other has no spin, even if it's magnetic. A barrier is the distance from the Fermi level to the film's band edge, extrapolated to its outermost cations along the straight line of the electrostatic potential at its middle's atoms, whose slope is the field. In a polar (001) fluorite that line is fitted with a tail from each face, which falls to 31% a plane, so its field is the one that the middle would have without the faces' distortions. A cubic electrode on a perovskite starts from one registry in both polarities, and otherwise each polarity has its own lowest interfaces. A change in their bonding can outweigh the imperfect screening, and reverse the sign. The barriers' changes on switching also miss our mark. Eight are a mean of 0.7 eV (130%) from measured ones, which is worse than guessing no change. SrRuO₃'s screening length on BaTiO₃ is 2.1 and 3.4 times two measured ones. An electrode twice as thick moved two stacks' changes by 0.05 eV (14 and 10%). Faces of nearly the same energy can have very different barriers, and the search can miss a lower one. Between HfO₂, Hf₀.₅Zr₀.₅O₂ and ZrO₂ on one electrode, beyond the usual shift between those films, 30% of the barriers differed by over 0.25 eV (14% of their mean), and the worst by 2.5 eV, which can reverse the change on switching. So such a difference may come from the face that was found, and not from the film or electrode."], "members": [{"member": "BaTiO₃", "note": "Its cell has 16 Å², with an electrode strained by up to 1%. It has doubts on spin and a band edge that may pin a lower method.", "r²SCAN+rVV10": 0.76, "PBEsol": 0.68, "LDA": 0.68, "RPBE": 0.7, "TASK": 0.84}, {"member": "KNbO₃", "note": "Its cell has 16 Å², with an electrode strained by up to 1%. It has doubts on spin and a band edge that may pin a lower method.", "r²SCAN+rVV10": 0.86, "PBEsol": 0.83, "LDA": 0.81, "RPBE": 0.83, "TASK": 0.98}, {"member": "PbTiO₃", "note": "Its cell has 15 Å², with an electrode strained by up to 1%. It has doubts on the k-mesh, spin and carriers that may spill into the film in r²SCAN+rVV10.", "r²SCAN+rVV10": 1.32, "PBEsol": 1.18, "LDA": 1.16, "RPBE": 1.22, "TASK": 1.5}, {"member": "PbZr₀.₅Ti₀.₅O₃", "note": "Its cell has 32 Å², with an electrode strained by up to 2%. Symmetry holds its faces, which may be at a saddle point. It has doubts on spin.", "r²SCAN+rVV10": 1.17, "PBEsol": 1.05, "LDA": 1.06, "RPBE": 1.09, "TASK": 1.35}], "agreement": {"margin": 0.05, "all methods": {"on_each_member's_sign": {"agree": 4, "disagree": 0}, "on_each_pair's_order": {"agree": 6, "disagree": 0}}, "PBEsol against r²SCAN+rVV10": {"on_each_member's_sign": {"agree": 4, "disagree": 0}, "on_each_pair's_order": {"agree": 6, "disagree": 0}, "mean_difference": -0.0925, "mean_absolute_difference_as_percent_of_the_mean_size": 9.0, "mean_absolute_difference_in_changes_between_members_as_percent_of_their_mean_size": 18.6}, "LDA against r²SCAN+rVV10": {"on_each_member's_sign": {"agree": 4, "disagree": 0}, "on_each_pair's_order": {"agree": 6, "disagree": 0}, "mean_difference": -0.1, "mean_absolute_difference_as_percent_of_the_mean_size": 9.7, "mean_absolute_difference_in_changes_between_members_as_percent_of_their_mean_size": 18.1}, "RPBE against r²SCAN+rVV10": {"on_each_member's_sign": {"agree": 4, "disagree": 0}, "on_each_pair's_order": {"agree": 6, "disagree": 0}, "mean_difference": -0.0675, "mean_absolute_difference_as_percent_of_the_mean_size": 6.6, "mean_absolute_difference_in_changes_between_members_as_percent_of_their_mean_size": 11.6}, "TASK against r²SCAN+rVV10": {"on_each_member's_sign": {"agree": 4, "disagree": 0}, "on_each_pair's_order": {"agree": 6, "disagree": 0}, "mean_difference": 0.14, "mean_absolute_difference_as_percent_of_the_mean_size": 13.6, "mean_absolute_difference_in_changes_between_members_as_percent_of_their_mean_size": 18.1}}}, {"quantity": "the top electrode's effective screening length, in Å", "methods_and_checks": ["Each is a shorted, periodic stack at 0 K, relaxed in r²SCAN+rVV10 in VASP from one domain, with interfaces that the learned potential PET-MAD proposed. The other methods are single points on that structure. The electrodes are strained onto the film, by amounts and in cells that can differ between members. An alloy is one ordered arrangement. A stack with an electrode of pure Fe, Co or Ni has collinear spin, and any other has no spin, even if it's magnetic. A barrier is the distance from the Fermi level to the film's band edge, extrapolated to its outermost cations along the straight line of the electrostatic potential at its middle's atoms, whose slope is the field. In a polar (001) fluorite that line is fitted with a tail from each face, which falls to 31% a plane, so its field is the one that the middle would have without the faces' distortions. The effective screening length is ε₀ times the barrier's change on switching, over the displacement field's. A cubic electrode on a perovskite starts from one registry in both polarities, and otherwise each polarity has its own lowest interfaces. A change in their bonding can outweigh the imperfect screening, and reverse the sign. The barriers' changes on switching also miss our mark. Eight are a mean of 0.7 eV (130%) from measured ones, which is worse than guessing no change. SrRuO₃'s screening length on BaTiO₃ is 2.1 and 3.4 times two measured ones. An electrode twice as thick moved two stacks' changes by 0.05 eV (14 and 10%). Faces of nearly the same energy can have very different barriers, and the search can miss a lower one. Between HfO₂, Hf₀.₅Zr₀.₅O₂ and ZrO₂ on one electrode, beyond the usual shift between those films, 30% of the barriers differed by over 0.25 eV (14% of their mean), and the worst by 2.5 eV, which can reverse the change on switching. So such a difference may come from the face that was found, and not from the film or electrode."], "members": [{"member": "BaTiO₃", "note": "Its cell has 16 Å², with an electrode strained by up to 1%. It has doubts on spin and a band edge that may pin a lower method.", "r²SCAN+rVV10": 0.168}, {"member": "KNbO₃", "note": "Its cell has 16 Å², with an electrode strained by up to 1%. It has doubts on spin and a band edge that may pin a lower method.", "r²SCAN+rVV10": 0.151}, {"member": "PbTiO₃", "note": "Its cell has 15 Å², with an electrode strained by up to 1%. It has doubts on the k-mesh, spin and carriers that may spill into the film in r²SCAN+rVV10.", "r²SCAN+rVV10": 0.086}, {"member": "PbZr₀.₅Ti₀.₅O₃", "note": "Its cell has 32 Å², with an electrode strained by up to 2%. Symmetry holds its faces, which may be at a saddle point. It has doubts on spin.", "r²SCAN+rVV10": 0.069}]}, {"quantity": "the field along the polarisation, in MV/cm", "methods_and_checks": ["Each is a shorted, periodic stack at 0 K, relaxed in r²SCAN+rVV10 in VASP from one domain, with interfaces that the learned potential PET-MAD proposed. The other methods are single points on that structure. The electrodes are strained onto the film, by amounts and in cells that can differ between members. An alloy is one ordered arrangement. A stack with an electrode of pure Fe, Co or Ni has collinear spin, and any other has no spin, even if it's magnetic. A barrier is the distance from the Fermi level to the film's band edge, extrapolated to its outermost cations along the straight line of the electrostatic potential at its middle's atoms, whose slope is the field. In a polar (001) fluorite that line is fitted with a tail from each face, which falls to 31% a plane, so its field is the one that the middle would have without the faces' distortions. A cubic electrode on a perovskite starts from one registry in both polarities, and otherwise each polarity has its own lowest interfaces. A change in their bonding can outweigh the imperfect screening, and reverse the sign. The barriers' changes on switching also miss our mark. Eight are a mean of 0.7 eV (130%) from measured ones, which is worse than guessing no change. SrRuO₃'s screening length on BaTiO₃ is 2.1 and 3.4 times two measured ones. An electrode twice as thick moved two stacks' changes by 0.05 eV (14 and 10%). Faces of nearly the same energy can have very different barriers, and the search can miss a lower one. Between HfO₂, Hf₀.₅Zr₀.₅O₂ and ZrO₂ on one electrode, beyond the usual shift between those films, 30% of the barriers differed by over 0.25 eV (14% of their mean), and the worst by 2.5 eV, which can reverse the change on switching. So such a difference may come from the face that was found, and not from the film or electrode."], "members": [{"member": "BaTiO₃", "note": "Its cell has 16 Å², with an electrode strained by up to 1%. It has doubts on spin and a band edge that may pin a lower method.", "r²SCAN+rVV10": -2.37, "PBEsol": -2.12, "LDA": -2.13, "RPBE": -2.19, "TASK": -2.62}, {"member": "KNbO₃", "note": "Its cell has 16 Å², with an electrode strained by up to 1%. It has doubts on spin and a band edge that may pin a lower method.", "r²SCAN+rVV10": -2.68, "PBEsol": -2.56, "LDA": -2.53, "RPBE": -2.59, "TASK": -3.04}, {"member": "PbTiO₃", "note": "Its cell has 15 Å², with an electrode strained by up to 1%. It has doubts on the k-mesh, spin and carriers that may spill into the film in r²SCAN+rVV10.", "r²SCAN+rVV10": -4.06, "PBEsol": -3.61, "LDA": -3.56, "RPBE": -3.73, "TASK": -4.6}, {"member": "PbZr₀.₅Ti₀.₅O₃", "note": "Its cell has 32 Å², with an electrode strained by up to 2%. Symmetry holds its faces, which may be at a saddle point. It has doubts on spin.", "r²SCAN+rVV10": -3.45, "PBEsol": -3.1, "LDA": -3.12, "RPBE": -3.22, "TASK": -4.0}], "agreement": {"margin": 0.3, "all methods": {"on_each_member's_sign": {"agree": 4, "disagree": 0}, "on_each_pair's_order": {"agree": 6, "disagree": 0}}, "PBEsol against r²SCAN+rVV10": {"on_each_member's_sign": {"agree": 4, "disagree": 0}, "on_each_pair's_order": {"agree": 6, "disagree": 0}, "mean_difference": 0.292, "mean_absolute_difference_as_percent_of_the_mean_size": 9.3, "mean_absolute_difference_in_changes_between_members_as_percent_of_their_mean_size": 18.7}, "LDA against r²SCAN+rVV10": {"on_each_member's_sign": {"agree": 4, "disagree": 0}, "on_each_pair's_order": {"agree": 6, "disagree": 0}, "mean_difference": 0.305, "mean_absolute_difference_as_percent_of_the_mean_size": 9.7, "mean_absolute_difference_in_changes_between_members_as_percent_of_their_mean_size": 19.5}, "RPBE against r²SCAN+rVV10": {"on_each_member's_sign": {"agree": 4, "disagree": 0}, "on_each_pair's_order": {"agree": 6, "disagree": 0}, "mean_difference": 0.208, "mean_absolute_difference_as_percent_of_the_mean_size": 6.6, "mean_absolute_difference_in_changes_between_members_as_percent_of_their_mean_size": 13.2}, "TASK against r²SCAN+rVV10": {"on_each_member's_sign": {"agree": 4, "disagree": 0}, "on_each_pair's_order": {"agree": 6, "disagree": 0}, "mean_difference": -0.425, "mean_absolute_difference_as_percent_of_the_mean_size": 13.5, "mean_absolute_difference_in_changes_between_members_as_percent_of_their_mean_size": 18.5}}}]}